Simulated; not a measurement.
{"formula": "MnRu3Ir12", "space_group": "P4/mmm", "property": "electric field gradients and quadrupole couplings", "method": {"name": "r²SCAN", "program": "dft", "known_error": "In our tests on 74 crystals, none a known magnet or with a U, 83 quadrupole couplings lay typically 10% from the measured ones, but small ones can be far off, and in four salts with nearly degenerate d orbitals Fe's Mössbauer splittings were mostly 1.6 to 3 times too large."}, "notes": ["Spin–orbit coupling is left out, which can move the gradients at and beside Ir. In our tests it moved some heavy elements' by next to nothing, and Bi's in Bi₂Se₃ by over half.", "The gradients are those of the magnetic state, whose order, uneven filling of the orbitals or slight distortion can give a site a gradient or an asymmetry that the structure's symmetry forbids. An NQR line leaves out the hyperfine field of that order, which would split it.", "The remaining notes are on the crystal's structure and ground state.", "r²SCAN can give a metal moments that are too large, or that the real one lacks, and can choose the wrong order."], "caution": "Some of these results are doubtful; see the notes after them.", "values": {"sites": null}, "structure": {"cell": {"a": 3.824, "c": 15.337}, "sites": [["Mn", "1a", 0, 0, 0], ["Ru", "1b", 0, 0, 0.5], ["Ru", "2g", 0, 0, 0.2487], ["Ir", "1c", 0.5, 0.5, 0], ["Ir", "1d", 0.5, 0.5, 0.5], ["Ir", "2h", 0.5, 0.5, 0.2505], ["Ir", "4i", 0, 0.5, 0.1265], ["Ir", "4i", 0, 0.5, 0.3751]], "relaxed_in": "r²SCAN", "starting_structure": "a calculated one from the Alexandria database"}, "ground_state": {"method": "r²SCAN", "program": "dft", "energy_above_hull_meV_per_atom": 4, "magnetic_order": "ferromagnetic", "kind_of_order_is_decided_in_this_method": false}, "notes_on_the_results": {"notes": ["The gradients are for atoms at rest. Vzz is the tensor's principal value of largest size, in 10²¹ V/m², and η its asymmetry. C_Q is the size of eQVzz/h, for ¹⁹¹Ir, which has spin 3/2 and Q = +816 mb (Stone, IAEA, INDC(NDS)-0833, 2021). A site's number counts its element's sites in the structure's order. None is given as a value, since a gradient at Ir didn't settle.", "At Ir1, Vzz = −8.22 along c and η = 0, so ¹⁹¹Ir has C_Q = 162 MHz and its NQR line at 81.1 MHz.", "At Ir2, Vzz = −0.028 along c and η = 0, so ¹⁹¹Ir has C_Q = 0.559 MHz and its NQR line at 0.279 MHz.", "The gradient at Ir3 didn't settle, since its Vzz of about −0.42 changes by 0.34 on a coarser mesh of k-points.", "At Ir4, Vzz = −3.75 at right angles to c and η = 0.19, so ¹⁹¹Ir has C_Q = 73.9 MHz and its NQR line at 37.2 MHz.", "The gradient at Ir5 didn't settle, since its Vzz of about −0.32 changes by 0.13 on a coarser mesh of k-points.", "By Löwdin's projections, Ir1's d orbitals hold 7.94 electrons, and dxy + dx²−y² − (dxz + dyz)/2 − dz² is +0.09, with z along the axis of Vzz; Ir2's d orbitals hold 7.83 electrons, and dxy + dx²−y² − (dxz + dyz)/2 − dz² is +0.02, with z along the axis of Vzz; Ir4's d orbitals hold 7.89 electrons, and dxy + dx²−y² − (dxz + dyz)/2 − dz² is +0.05, with z along the axis of Vzz. These counts move charge from anions to cations, so they compare only between sites with like neighbours, and to about 0.03 electron. A positive imbalance makes Vzz more positive, but uneven p orbitals, which aren't counted, often outweigh it.", "Vzz at other sites: Mn −0.86, Ru1 −0.02, Ru2 −0.52. Vzz at Ru2 is unsure, since it changes much with the k-points.", "At another element's site that isn't called unsure, a coarser mesh of k-points may change the gradient by up to a quarter, or by 0.04 × 10²¹ V/m² where it is small.", "The remaining notes are on the crystal's structure and ground state.", "The magnetic order is undecided, since the lowest states are too close to rank with confidence."]}, "run_times": {"this_property": ["r²SCAN single point with electric field gradients, 2 runs (16 atoms, spin-polarised, 800 eV cutoff): 5.6 min (392 k-points) and 7.2 min (864 k-points) on 16 vCPUs (Intel Xeon).", "r²SCAN single point (16 atoms, 1,152 k-points, spin-polarised): 4.5 min on 16 vCPUs (Intel Xeon).", "Together these used 4.6 vCPU-hours."]}}